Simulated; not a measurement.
{"formula": "NiGa2Al6", "space_group": "P-62m", "property": "orbital make-up of the electronic states", "method": {"name": "r²SCAN, with Löwdin's projections of the states", "program": "our DFT code", "known_error": "In our tests on 61 crystals, our DFT code and VASP agreed within 0.05 eV on a centre and 1 point on a share nine times in ten, but another choice of orbitals often changes a share by 10 to 60% of itself, and typically moves a centre by 0.1 eV, or by 0.3 for an early metal's d and 0.7 for a metal's p."}, "notes": ["Our DFT code projects the states on free atoms' orbitals, made orthogonal by Löwdin's method, and our own script averages over energy, so counts and shares are approximate.", "A shell's centre is the mean energy of the middle 80% of its filled states, over all its element's atoms, and its marks are the means around their 10% and 90% points. Its count includes its share of the bonds, so a formally empty shell has one too.", "Energies are from the Fermi level, and states are counted down to −12 eV, or −17 for Ga 4s, Ga 4p and Al 3p. A shell may have gaps between its marks, so its centre is a mean and needn't be a level. Weight in a distant band can pull a mark far out, and the centre too.", "Densities of states are of both spins, and are converged to about 5%, except beside narrow peaks and in dips. Those at the Fermi level are averaged over about 0.1 eV, so beside a steep edge they take in its tail.", "The rest of the states lies in shells that aren't named, such as most elements' outer s, or in no orbital, as between the atoms. Most metals' empty p shells aren't projected on, so their neighbours' counts and shares take in part of that weight."], "structure": {"cell": {"a": 6.667, "c": 3.697}, "sites": [["Ni", "1a", 0, 0, 0], ["Ga", "2d", "1/3", "2/3", 0.5], ["Al", "3f", 0.3689, 0, 0], ["Al", "3g", 0.7567, 0, 0.5]], "relaxed_in": "r²SCAN", "starting_structure": "a calculated one from the Alexandria database"}, "values": {"filled_shells": {"Ni 3d": {"electrons_per_atom": 8.9, "centre_eV": -2.86, "lower_mark_eV": -4.1, "upper_mark_eV": -1.6}, "Ga 4s": {"electrons_per_atom": 1.0, "centre_eV": -6.59, "lower_mark_eV": -10.3, "upper_mark_eV": -2.3}, "Ga 4p": {"electrons_per_atom": 2.4, "centre_eV": -3.64, "lower_mark_eV": -8.2, "upper_mark_eV": -0.8}, "Al 3p": {"electrons_per_atom": 2.0, "centre_eV": -4.38, "lower_mark_eV": -9.1, "upper_mark_eV": -0.9}}, "states_at_the_fermi_level_per_eV_per_atom": 0.19, "mean_states_per_eV_per_atom_in_ranges_from_the_fermi_level": {"−1.5 to 0 eV": 0.38, "−0.3 to 0 eV": 0.22, "0 to 0.3 eV": 0.18, "0 to 1.5 eV": 0.29}, "shares_at_the_fermi_level_percent": {"Al 3p": 45, "Ga 4p": 22, "Ni 3d": 7, "Ga 4s": 2, "the rest": 24}, "states_at_the_fermi_level_per_eV_per_atom_of_its_element": {"Ni 3d": 0.12, "Ga 4s": 0.019, "Ga 4p": 0.18, "Al 3p": 0.13}}, "ground_state": {"method": "r²SCAN", "program": "our DFT code", "energy_above_hull_meV_per_atom": 34, "magnetic_order": "none"}, "notes_on_the_results": {"notes": ["Within 1.5 eV of the Fermi level the density of states, per eV and atom and averaged over about 0.1 eV, is highest (0.50) at −1.35 eV. Within 1.5 eV of the Fermi level it is lowest (0.18) at +0.20 eV."]}, "run_times": {"this_property": ["Our DFT code, r²SCAN single point with density of states (9 atoms, 360 k-points, 2,592-point k-mesh for the density of states): 13 s on 16 vCPUs (AMD EPYC)."]}}